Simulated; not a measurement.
{"formula": "CoPt", "space_group": "P4/mmm", "property": "dilute substitutional solute", "of": {"solute": "In"}, "method": {"name": "r²SCAN supercell, relaxed in a fixed cell and corrected for its strain", "program": "dft", "known_error": "In pure non-magnetic metals, plain r²SCAN missed 22 measured heats of solution by 0.13 eV on average and up to 0.5, 32 changes of volume by 0.6 Å³ and up to 3.8, with transition metals' the worst, and 18 bindings with a vacancy by 0.07 eV and up to 0.2, and all three heats at saturation were 0.3 to 0.7 eV too high; no compound was checked; no magnet was checked in this functional."}, "notes": ["One atom of In took the place of one of Co or Pt in a ferromagnetic supercell of 64 atoms that repeats every 10.6 Å, and the atoms were relaxed in the fixed cell. Each of two unlike sites was calculated.", "No site between the atoms was calculated. Each relaxation kept its starting symmetry, so a lower form with less would have been missed. Zero-point motion and the entropy of vibrations are left out.", "The values leave out spin–orbit coupling.", "The remaining notes are on the crystal's structure and ground state.", "r²SCAN puts the magnetic metals Cr, Fe and Co too low in energy beside many of their compounds, so one that has been made can seem unstable, most of all where that element is among its competing phases.", "r²SCAN can give a metal moments that are too large, or that the real one lacks, and can choose the wrong order."], "caution": "Some of these results are doubtful; see the notes after them.", "values": {"replaces": "Co", "heat_of_solution_from_its_element_eV": -0.51, "chemical_potential_of_the_replaced_atom_for_that_heat_from_its_element_eV": -0.1, "heat_of_solution_at_saturation_eV": 0.68, "change_of_volume_Å3_per_solute_atom": 9.4}, "structure": {"cell": {"a": 2.675, "c": 3.732}, "sites": [["Co", "1a", 0, 0, 0], ["Pt", "1d", 0.5, 0.5, 0.5]], "relaxed_in": "r²SCAN", "starting_structure": "a measured one from the Crystallography Open Database"}, "ground_state": {"method": "r²SCAN", "program": "dft", "energy_above_hull_meV_per_atom": 2, "magnetic_order": "ferromagnetic"}, "notes_on_the_results": {"notes": ["Its heat of solution on Co is −0.51 eV, counted from tetragonal In (space group I4/mmm), so dissolving it gives off heat. That is for the growth of the host that favours the solute most, with a chemical potential, counted from the element at 0 K, of −0.10 eV for Co, in equilibrium with solid CoPt₂ from Alexandria. It would be 0.39 eV on Pt, in the growth that favours each. At saturation the heat on Co is 0.68 eV, with chemical potentials, counted from the elements at 0 K, of −1.19 eV for In and −0.10 eV for Co, in equilibrium with solid Co₃Pt from the Materials Project and solid Pt₃In from the Materials Project. The higher that is, the less dissolves.", "Relaxing moves the nearest atoms: 8 Pt by 0.06 Å outwards on average; 4 Co by 0.12 Å outwards on average. By the cell's stress and the host's bulk modulus, each atom of In would swell the crystal by 9.4 Å³, or 70% of a mean atom's volume. For the fixed cell's strain, 0.05 eV has been taken off its energy there. For so large a misfit, larger cells changed the heats by up to 0.2 eV in our tests. The In has next to no moment. It changes the crystal's net moment by −2.86 μB."]}, "run_times": {"this_property": ["Choice of a supercell: 5 s on 16 vCPUs (Intel Xeon).", "r²SCAN single point, 3 runs (2 atoms, 6,144 k-points, spin-polarised): 11 to 41 s each on 4 vCPUs, summing to 93 s.", "r²SCAN single point, 2 runs (64 atoms, 192 k-points, spin-polarised): 6.8 to 7.3 min each on 16 vCPUs (AMD EPYC).", "r²SCAN relaxation in a fixed cell, 4 runs (64 atoms, 16 k-points, spin-polarised): from 57 s (4 steps) to 97 s (5 steps) on 16 vCPUs (AMD EPYC), summing to 5.2 min.", "Together these used 5.3 vCPU-hours.", "Its runs, timed or not, include those on the perfect crystal, but not any shared ones behind its elements' energies and its competing phases."]}}